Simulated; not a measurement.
{"formula": "ZrGeTe4", "space_group": "Cmc2_1", "property": "piezoelectric response", "method": {"name": "r²SCAN+rVV10, from the Berry phases and stresses of strained cells, the Born charges and the vibrations at Γ, at 0 K, with the response to a field in r²SCAN", "program": "dft", "known_error": "In our tests of r²SCAN on three crystals like wurtzite, d₃₃ was 2 to 20% from the measured one, and a soft crystal's coefficients, or those whose electrons' and atoms' parts largely cancel, can be much further off."}, "notes": ["The coefficients are the independent ones of one domain, in Voigt's notation, with x along a and y in the plane of a and b. e is for a held strain, and d for a free crystal.", "The values leave out spin–orbit coupling."], "caution": "The crystal's structure or ground state is in some doubt; see the notes after the results.", "values": {"largest_longitudinal_e_C_per_m2": 0.33, "largest_longitudinal_d_pC_per_N": 8.2, "largest_shear_d_pC_per_N": 12.8, "size_of_hydrostatic_d_pC_per_N": 6.9, "largest_longitudinal_g_mV_m_per_N": 67.2, "largest_thickness_coupling_k2_percent": 1.9, "largest_shear_thickness_coupling_k2_percent": 3.1, "largest_clamped_film_e31f_C_per_m2": 0.19, "largest_harvesting_figure_GPa": 0.3, "e_C_per_m2": {"e15": 0.11, "e24": 0.24, "e31": -0.09, "e32": 0.22, "e33": 0.23}, "d_pC_per_N": {"d15": 4.8, "d24": 12.8, "d31": -2.5, "d32": 7.2, "d33": 2.2}, "elastic_constants_GPa": {"C11": 89.7, "C12": 14.3, "C13": 14.0, "C22": 31.1, "C23": 15.0, "C33": 73.5, "C44": 18.8, "C55": 22.1, "C66": 15.2}}, "structure": {"cell": {"a": 4.007, "b": 16.194, "c": 11.078}, "sites": [["Zr", "4a", 0, 0.1529, 0], ["Ge", "4a", 0, 0.2716, 0.1911], ["Te", "4a", 0, 0.1208, 0.7264], ["Te", "4a", 0, 0.2217, 0.4233], ["Te", "4a", 0, 0.3994, 0.6859], ["Te", "4a", 0, 0.4815, 0.4698]], "relaxed_in": "r²SCAN+rVV10", "starting_structure": "a measured one from the Crystallography Open Database"}, "ground_state": {"method": "r²SCAN+rVV10", "program": "dft", "energy_above_hull_meV_per_atom": 0, "magnetic_order": "none"}, "notes_on_the_results": {"notes": ["The longitudinal e is largest in size along (x, y, z) = (0.00, 0.71, 0.71), at +0.33 C/m². Of that, −0.03 comes from the electrons with the atoms held, and +0.36 from the atoms' shifts.", "A plate's most nearly longitudinal thickness vibration has a coupling k² of up to 1.9%, with the plate's normal along (x, y, z) = (0.00, 0.89, 0.45). Along it, the static permittivity with the cell held is 12.5, and the stiffness against stretching is 40 GPa. A shear thickness vibration's k² is up to 3.1%, with the normal along b. Its motion is along (x, y, z) = (0.00, 0.00, 1.00), with an e of 0.24 C/m² in size and a stiffness at zero field of 18.8 GPa. The static permittivity along that normal is 10.9.", "In a film that its substrate holds in the plane, the transverse coefficient e₃₁,f, which is the charge on its faces for a stretch in the plane, is up to 0.19 C/m² in size, with the film's normal along (x, y, z) = (0.00, 0.91, 0.41). With that normal, e₃₁,f is −0.19 C/m² for a stretch along (x, y, z) = (0.00, −0.41, 0.91), against −0.12 for one across that. Of the −0.19, −0.18 comes from the electrons with the atoms held, and −0.01 from the atoms' shifts. The harvesting figure e₃₁,f²/ε is up to 0.3 GPa, with the normal along (x, y, z) = (0.00, 0.92, 0.40), where the film's relative permittivity is 12.4.", "In size, the largest longitudinal d is 8.2 pC/N, along (x, y, z) = (0.00, 0.79, 0.61). The largest voltage coefficient g of a plate with electrodes on its faces, which is d over the free crystal's permittivity, both along its normal, is 67.2 mV m/N, along (x, y, z) = (0.00, 0.85, 0.53). The largest shear coefficient of any cut is 12.8 pC/N in size, with the field along b, and the shear in a plane that contains the field. The hydrostatic coefficient, which is the polarisation that an equal pressure on all sides gives, is 6.9 pC/N in size. For a field along the polar axis, in whichever sense gives the larger result, the least of the three principal strain coefficients is −2.5 pC/N.", "The remaining notes are on the crystal's structure and ground state.", "In r²SCAN+rVV10, a gap as narrow as this crystal's is often half the real one, or less."]}, "run_times": {"this_property": ["r²SCAN+rVV10 finite-difference Γ-point phonons with their ground state (12 atoms, 120 k-points): 5.0 min on 16 vCPUs (AMD EPYC).", "r²SCAN DFPT permittivity and Born charges with their ground state (12 atoms, 120 k-points, further k-points of its own for the field's response): 2.6 min on 16 vCPUs (AMD EPYC).", "r²SCAN+rVV10 single point with Berry-phase polarisation, 7 runs (12 atoms, 484 k-points): 2.4 to 4.6 min each on 16 vCPUs (AMD EPYC), summing to 27 min.", "Together these used 9.2 vCPU-hours."]}}